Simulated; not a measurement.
{"formula": "Nb5IrPt4", "space_group": "P4/mmm", "property": "optical response and colour of a metal", "method": {"name": "r²SCAN", "program": "dft", "known_error": "In our tests on 21 metals, its reflectance near 633 nm missed the measured one by 4 percentage points in the median, but by 19 to 28 in copper, TiN and AuAl₂, and in an earlier test by 38 in VN."}, "notes": ["The spectrum is that of independent particles, without local fields or spin–orbit coupling. The free electrons' damping isn't calculated, but taken as 0.1 eV. The transitions between bands are smeared by 0.1 eV, and their lifetimes, which would smooth peaks and dips, are left out.", "A reflectance is a flat surface's at normal incidence, and the colour is that of its mirror reflection in daylight. They and ε are means over polarisations. The film is free-standing and has that mean ε, and the sunlight is AM1.5G. The sphere is far smaller than the wavelength, and a value for a range is a mean over photon energy.", "The lowest plasmon is taken as the first energy at which ε₁ rises through zero with an ε₂ under 2, or under 5 if that zero is sharp. The strongest peak of energy loss can lie far higher. Over 8 eV ε₁ often grazes zero, so the plasmon can be many eV wide, and another zero could have counted. Its energy hasn't been tested against measurement."], "structure": {"cell": {"a": 2.814, "c": 20.329}, "sites": [["Nb", "1a", 0, 0, 0], ["Nb", "2g", 0, 0, 0.2017], ["Nb", "2g", 0, 0, 0.4044], ["Ir", "1d", 0.5, 0.5, 0.5], ["Pt", "2h", 0.5, 0.5, 0.1007], ["Pt", "2h", 0.5, 0.5, 0.3015]], "relaxed_in": "r²SCAN", "starting_structure": "a calculated one from the Alexandria database"}, "values": {"unscreened_plasma_energy_of_free_electrons_eV": 6.12, "least_unscreened_plasma_energy_over_polarisations_eV": 4.7, "polarisation_of_plasmon_and_onset": "across c", "lowest_plasmon_eV": 13.46, "interband_onset_eV": null, "reflectance_percent": {"450 nm": 57, "550 nm": 62, "633 nm": 62, "650 nm": 62}, "permittivity_at_633_nm": {"ε1": -4.4, "ε2": 34}, "interband_ε2": {"0.5 eV": 51, "0.75 eV": 36, "1 eV": 31, "1.25 eV": 31, "1.5 eV": 36, "2 eV": 33, "3 eV": 18, "5 eV": 14}, "plasmonic_quality_−ε1/ε2_at_633_nm": 0.13, "colour_CIELAB": {"L*": 83, "a*": -1, "b*": 5, "C*": 5}, "sunlight_absorbed_by_an_opaque_piece_percent": 36, "daylight_through_a_10_nm_film_percent": 15, "width_of_hyperbolic_range_eV": 0.0, "absorption_of_a_small_sphere_in_water_um2_per_um3": {"400 to 700 nm": 11, "700 to 1350 nm": 4.2}, "mean_interband_ε2_from_800_to_2500_nm": 35}, "ground_state": {"method": "r²SCAN", "program": "dft", "energy_above_hull_meV_per_atom": 0, "magnetic_order": "none"}, "notes_on_the_results": {"notes": ["The free electrons' plasma energy is 6.12 eV (6.7 across c and 4.7 along c). The plasmon is given for light polarised across c, where the crystal conducts best. That polarisation's ε₁ first rises through zero at 1.13 eV, but with an ε₂ of 37 that is too damped to count as a plasmon. The lowest zero that is sharp, or has little loss, is the plasmon at 13.46 eV.", "Up to 8 eV, the mean ε₂ of the transitions between bands has a local peak of 38 at 1.7 eV. For light polarised across c, the ε₂ of the transitions between bands is already over 1 at 0.3 eV, the lowest energy that is looked at, so no onset is given. A clear window, in which it stays under 1 just above the plasmon, is looked for only where the plasmon lies under 5 eV.", "At 633 nm, by axis, ε is −8.0 + 42i across c and 2.7 + 19i along c. Depending on the polarisation, it reflects 68% across c and 51% along c, a contrast of 17 points.", "The absorption of a small sphere of it in water has no strong, clear peak between 0.5 and 5 eV, but rises to 37 μm² per μm³ by 5 eV. The sphere's plasmon needs ε₁ near −3.5 and a small ε₂.", "From 1.75 eV to 5.17 eV, ε₁ is negative for one polarisation and positive for another, and that is the widest of several such stretches. But to count as hyperbolic it has to be larger in size than ε₂ in both, and no such range is 0.05 eV wide. Within that stretch it comes nearest at 4.27 eV, where ε is −5.4 + 15i across c and 5.2 + 14i along c."]}, "run_times": {"this_property": ["r²SCAN single point with independent-particle optics (10 atoms, 484 k-points, 242-point k-mesh for the optics, 179 bands, k·p interpolation between the k-points): 3.1 min on 4 vCPUs (AMD EPYC)."]}}